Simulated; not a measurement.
{"film": "Ir", "face": "Ir(100)", "precursor": "Ir(hfac)(CO)2", "co_reactants": ["Si2H6"], "abbreviations": {"Hhfac": "hexafluoroacetylacetone (enol), C5H2O2F6", "hfac": "hexafluoroacetylacetonate, C5HO2F6"}, "about": "A calculated cycle of thermal atomic layer deposition (ALD), in growth on one face of the film itself, so it says nothing of nucleation on another material. Its values are calculated, and use a measurement only where they say so. The precursor and the process may never have been tried, and volatility wasn't calculated. * marks an adsorbed species, (g) a gas and (s) a solid. Formulas show which atoms are joined, and no multiple bonds.", "caveat": "In rev-vdW-DF2's tests of this slab with Cl, CO and an adatom, a finer k-mesh than the energies' moved an energy of adsorption by up to 0.009 eV (0.5%), a wider cell (where the site was the same) by 0.02 eV (0.9%), and more held layers by 0.06 eV (3.3%), where the percentages are of those energies' mean size. This face is as it was cut. A real clean Ir(100) takes on a denser, nearly hexagonal top layer, which many adsorbates undo, and which wasn't calculated.", "series": ["Thermal ALD on Ir(100) with Si2H6, in which the metal's precursor changes", "Thermal ALD on Ir(100) from Ir(hfac)(CO)2, in which the co-reactant changes", "Thermal ALD from Ir(hfac)(CO)2 and Si2H6, in which the film or its face changes"], "conditions": "Ir(hfac)(CO)2 at 10 Pa for 2 s, then Si2H6 at 100 Pa for 10 s, each followed by 5 s in vacuum.", "method": {"slab": "The slab was cut from the crystal at rev-vdW-DF2's lattice (a = 3.859 Å), and is 7.7 Å thick, with its lowest 60% of atoms held. In rev-vdW-DF2 its surface energy is 22% above that of the lowest face that was tried, (111).", "dft": "Plane-wave PAW DFT in our DFT code. Each adsorbed fragment and each step was calculated alone on a slab about 11 to 14 Å wide. Learned potentials proposed poses and paths, and rev-vdW-DF2 gave the structures and the adsorbates' harmonic vibrations. r²SCAN+rVV10, optB88-vdW and RPBE are single points on those. optB88-vdW is close kin to rev-vdW-DF2, so their agreement shows little. RPBE has no dispersion, and can leave a molecule unbound on those structures, which acts as a false barrier to its landing, so its kinetics means little for bulky precursors.", "network": "The steps were listed by rule: the loss of each ligand, the scissions of small fragments, chosen transfers of H and of ligands, and the ways to volatile products. A step outside that list may be faster. A metal complex or silane that any of our cycles doses is taken only in the pose in which it lands, even where a step makes it on the face. Some have a form that is lower by 0.2 to about 2 eV, so such a step can be far too slow. A larger ligand breaks down only by the one or two routes that a rough search with the learned potential PET-MAD found easiest, and takes H in one order. That choice matters: for one Ru precursor, adding other cycles' carbon fragments cut the growth 7 to 600 times, and the precursor's own deposition thousands of times.", "rates": "Harmonic transition-state theory, on the adsorbates' own modes less a saddle's lowest, with those under 50 cm⁻¹ raised to that, and ideal gases with their full entropy. There's no tunnelling, and equivalent paths count once. Diffusion and a molecule's landing in its adsorbed state are assumed to have no barrier. An atom joins or leaves a solid, with no barrier, as a bare adatom. On a flat face a lone one usually lies well above the solid, so the last ligand may leave more easily at a real step or island. A metal atom can also do so with one of the face's O, as at a kink, and in a further run with one halogen. Either can give etching, which may or may not be real. Where DFT's layers of a compound film's own elements, or of Al or Zn, gather into islands, atoms also pass straight between those and the solids, which can speed etching as well as growth, though a step's values are a lone adatom's. Other atoms first have to leave theirs.", "simulation": "Our own mean-field rate equations, with 15 sites a nm² and nothing fitted to measurements, ran from the clean face for up to 100 cycles. Residues can go on building up for thousands, so even a growth that isn't marked as still changing may later fall, or stop. By-products never return, one with a metal, Si or B but no C or H leaves no faster than its vapour pressure in that functional allows (where it isn't also a reactant, and the calculated solids and 100 Pa of O2 can make it up; RPBE's is often many powers of ten above the others', and can give false etching), and the face keeps its structure. In a cycle, residues stay on top and block the face, and a solid that their chemical potentials favour is only noted. The precursor was also run by itself, on the steps that all its cycles on this face share, and once more with its metal's carbides, nitrides, oxides and phosphides free to grow and one atomic layer of the film within reach. Any carbon of its own can also become graphite, with no barrier, in a third such run, and in no other. In those three its own O, and its N except on a nitride, are crowded as its other fragments are. No other solid has a surface of its own, so the model can miss the growth of an oxide that ends a real window. The cycles ended sooner only where they repeated exactly, or were very slow to integrate. Any others are marked as still changing if their deposit varied by over 5% plus 0.005 atoms a nm² in the last 30, unless they swing. A swing's mean can depend on the time steps. Si or B that nothing takes up stays adsorbed, so its dose limits itself by assumption. Bare foreign adatoms that are under 1e-20 a site name no solid, unless the face also holds islands of them, or bare carbon chains.", "crowding": "A fragment's binding weakens as in DFT's layers of it, or of one with the same two or more atoms other than H, and steeply beyond the densest, which a small cell can make too sharp for a large ligand. Any other, and NH3, is raised by the layer's spreading pressure times its van der Waals footprint, and if it's volatile by at most its binding. Any attraction in DFT's layers is left out, unless single atoms gather into islands. A gas with a calculated vapour pressure counts as volatile above 1e-4 Pa, a sharp switch that can itself start or stop the growth. Only this cycle's own layers lend their curves, so another cycle on this face may crowd the same fragment differently. A molecule that may lie on top of the layer takes almost no room, so one that evaporates slowly can pile up past a layer. A metal complex's saddle is raised as its reactants are, and any other by the mean of its two sides. There are no hydrogen bonds between unlike species, so NH3 and H2O are hindered too much. In 5678 of our rev-vdW-DF2 calculations of a fragment or a saddle in a layer of another, made after this rule was chosen, the mean rise was 0.52 eV, and 0.80 eV by this rule, whose mean error was 0.50 eV (77% of the rises' mean size). 40% of those layers were of O, CO, Cl or F, and 75% on pure metals. A full layer can jam, since a step's products need their whole size in it, which can give a false lack of growth. Growth can be very sensitive to those sizes: making one residue 7% smaller cut one cycle's a hundredfold, and giving fragments that differ only in H their own sizes, in place of one, moved some onsets by over 200 K, in several functionals alike. The model also assumes that H crowds only H, that bare metal atoms crowd only each other, that a co-reactant's own O, N, halogen, Si, B, Al or Zn species crowd only each other (but for O beside a halide or oxide precursor), and that all the rest crowd each other. In DFT's layers those groups do crowd each other. The assumption stands in for a real layer's defects and for reactions on top of it, so the groups' amounts can add up to more than a real face holds. One further run has a single group. Where a layer was calculated in two cells, and its lone fragment binds more strongly in the wider one than in the narrower, that gain is left out, as is any smaller repulsion."}, "checks_against_measurements": ["This model missed our pass mark against published processes (70% of each outcome right, and temperatures within 50 K, better than guessing their median and 75% in order). So did an earlier version, whose cases guided its changes. It ran at its own doses, on flat faces, and is fitted to no case, but wasn't built blind to any. Growth counted, self-limited or not, at any temperature that the paper tried, unless one foreign solid stayed favoured. The figures are rev-vdW-DF2's. Its new cases are too few for a pass. Of 6 processes that grew the metal, it grew it in 3, but all of those are just old cases with one more dose. In 6 that grew an oxide or a nitride, it grew no metal, but nothing else either. For 7 precursors, its temperatures of decomposition were a mean 219 K from the published ones (42% of the absolute temperature; +162 K with its sign), or 120 K (23%; +40 K) if their carbon can become graphite, against 85 K for guessing their median. Many of the published ones are only upper bounds, and one is disputed. On the old cases, which are no test of the changes, it grew the metal in 19 of the 24 that did (RPBE in 4, and rev-vdW-DF2 in 2 if every adsorbate crowds every other), and wrongly in 3 of the 11 that didn't. It was off by 78 K (16%; +58 K) in 18 lowest reported temperatures of growth, against 47 K for guessing, and by 267 K (50%; +255 K) in 8 of decomposition, or 126 K (24%; +37 K) with graphite, against 86 K. Temperatures outside 50 to 650 °C count as those ends, and without graphite 9 of the 15 precursors didn't decompose below 650 °C. Most of the processes that grew the metal burn the ligands of Ru, Rh or Ir, and none confirms the model's growth from a chloride, or of a silicide or an aluminide.", "The model also missed our pass mark on published processes for Co, Cu, Ni, Pt, W and four nitrides, with no silicide or aluminide among them. They were listed beforehand, but the model was then changed after runs on closely related cycles, and a few weren't calculated. In rev-vdW-DF2 it grew the metal in 13 of 15 that did (7 if every adsorbate crowds every other, and 4 in RPBE), though two of those were only a Cu precursor's own decomposition. The count stayed at 13 until more of nitrogen's steps were added, which made it 14, but that came after these results had been seen, so the gain is no test. It grew the metal in just 2 of 12 more that had been set aside as poorer tests. It grew a conducting nitride in 2 of 10 that did, and only from 450 °C. Of 28 that gave an oxide, another nitride or nothing, it wrongly grew the conductor in 11 (4 with that crowding), and nothing in 14. With O₂ or O₃ as the only co-reactant, all 12 processes of Co, Cu, Ni and W really gave oxides, but it gave the metal in 7. It was off by a mean 122 K (23% of the absolute temperature; +89 K with its sign) in 11 lowest reported temperatures of growth, most of all on the nitrides, against 79 K for guessing their median. In 11 temperatures of decomposition, many only bounds and none on Cu or Ni, it was off by 264 K (51%; +264 K), or 135 K (26%; +84 K) with graphite, against 66 K. Those figures count as 650 °C the 2 that didn't grow below that, and the 7 that didn't decompose (1 with graphite).", "Against the tabulated enthalpies of 26 whole reactions of 12 precursors (halides, carbonyls and RuO₄), for each molecule of precursor, the mean absolute error was 1.57 eV (47% of the mean size) in rev-vdW-DF2, 1.59 (47%) in r²SCAN+rVV10, 1.94 (57%) in optB88-vdW and 1.76 (52%) in RPBE. Every one was too far uphill in every method, so the methods' spread doesn't show this error. VASP repeated three of them in all but RPBE, and was a further 0.05 to 0.36 eV uphill (2% to 13% of the error). In rev-vdW-DF2, 93 differences between them of over 0.3 eV (5.1 on average) were 15% off, and 95% had the right sign. So rev-vdW-DF2 missed our pass mark (0.5 eV and 15%). For 3 that burn two precursors' ligands, the mean absolute error was 5.53 eV (8.9% of the mean size) in rev-vdW-DF2, 4.46 (7.1%) in r²SCAN+rVV10, 5.67 (9.1%) in optB88-vdW and 4.88 (7.8%) in RPBE. So rev-vdW-DF2 missed our pass mark (the same).", "Against 15 barriers of small molecules on Ru, Rh, Ir and NiAl, derived from measurements (three are those of functionals that match molecular beams, one of them RPBE), the mean absolute error was 0.41 eV (46% of the mean size) in rev-vdW-DF2, 0.50 (55%) in r²SCAN+rVV10, 0.35 (39%) in optB88-vdW and 0.16 (18%) in RPBE. On average rev-vdW-DF2 put the 7 from the gas 0.56 eV (77%) too low, the 5 splittings on the surface 0.29 eV (31%) too low and the 3 recombinations 0.28 eV (22%) too high. In rev-vdW-DF2, 29 differences between them of over 0.2 eV (0.87 on average) were 58% off, and 86% had the right sign. So rev-vdW-DF2 missed our pass mark (0.2 eV and 25%, with differences under 50% off and 85% right in sign). RPBE met it. Trends between faces are barely tested. No measured case had a halogen, a precursor or a large ligand, or was on Mo or a silicide.", "Against 9 binding energies of H, O and small molecules on Ru, Rh and Ir, derived from measurements, the mean absolute error was 0.33 eV (29% of the mean size) in rev-vdW-DF2, 0.49 (43%) in r²SCAN+rVV10, 0.33 (29%) in optB88-vdW and 0.29 (25%) in RPBE. In rev-vdW-DF2, all of them were too strong. RPBE's error is mostly that of NH₃ and two alkanes, which it binds too weakly or not at all. In rev-vdW-DF2, 7 differences between them of over 0.2 eV (0.61 on average) were 25% off, and 100% had the right sign. So rev-vdW-DF2 missed our pass mark (0.2 eV and 25%, with differences under 50% off and 85% right in sign). Trends between faces are barely tested. No measured case had a halogen, a precursor or a large ligand, or was on Mo or a compound."], "this_network": {"fragments": 69, "steps": {"with a saddle": 82, "with no saddle on their lowest proposed path": 7, "with an estimated top": 2, "dropped, since a fragment of theirs falls apart by itself": 8, "left out for want of a value": 1}, "layers": 14, "left_out": ["C2H5* → CH3* + CH2*"]}, "how_steps_are_given": "Each functional's list is the reaction energy and the barrier (electronic, in eV), and log10 of the rate constant per second at 200, 300 and 400 °C. All are for the bare face, and count from reactants that lie apart, so crowding changes them. A rate is the constant times each reactant's coverage, and a landing's is for one site at its dose's pressure. The bonds and the prefactor are rev-vdW-DF2's, and the prefactor goes with the electronic barrier at 300 °C. The lists of fastest steps rank only scissions, chosen transfers and desorption, and not additions or most other reverse steps, which may be faster.", "cycle": {"simulation": "rev-vdW-DF2's at 400 °C", "outcome": "no growth of Ir, with solid Ir3Si5 favoured", "route": "A closed route for one unit of film, which doesn't run at any useful rate. It's pieced together from the commonest steps in any of that simulation's cycles, with a preference for taking up a co-reactant and for ordinary by-products.", "net": {"reaction": "Ir(hfac)(CO)2(g) + 1/2 Si2H6(g) → Ir(s) + SiH3OC(CF3)(CHC(CF3)(O))(g) + 2 CO(g)", "electronic energy, and free energy at 200, 300 and 400 °C with each gas at 1 bar, in eV": {"rev-vdW-DF2": [0.8, -0.4, -0.64, -0.87], "r²SCAN+rVV10": [0.86, -0.34, -0.58, -0.81], "optB88-vdW": [0.81, -0.39, -0.63, -0.86], "RPBE": [1.11, -0.09, -0.33, -0.56]}, "agreement": "The functionals agree on the sign at 300 °C, where they differ by up to 0.31 eV, or 57% of its mean size.", "by_other_methods": {"about": "Enthalpy at 298 K, partly from measurement. The gases and the solid's free atoms are in each method, in Gaussians, with rev-vdW-DF2's vibrations. The atoms condense by their elements' measured enthalpies of sublimation (CRC Handbook, 2000), and a compound forms from its elements in rev-vdW-DF2. It has no spin–orbit coupling, whose lowering of a heavy atom would put deposition further downhill. No rate or simulation uses it. Against the tabulated enthalpies of 12 reductions of gaseous halides and oxides by H₂, the mean absolute error was 0.46 eV (20% of the mean size) in ωB97M-V, 0.55 (23%) in ωB97M(2) and 0.35 (15%) in CCSD(T). So ωB97M-V missed our pass mark (0.5 eV and 15%). On the 26 reactions by which the slabs' methods were checked, the mean absolute error was 0.72 eV (21% of the mean size) in ωB97M-V, 0.85 (25%) in ωB97M(2) and 0.32 (9.4%) in CCSD(T). On the 3 that burn ligands, the mean absolute error was 1.68 eV (2.7% of the mean size) in ωB97M-V, 1.68 (2.7%) in ωB97M(2) and 0.32 (2.1%) in CCSD(T) (on the 1 that gave a value). No scored case had Rh or Ir.", "enthalpy_at_25_°C_eV": {"CCSD(T)": 0.32, "ωB97M-V": -0.03, "ωB97M(2)": 0.78}}}, "doses": [{"dose": "Ir(hfac)(CO)2", "sum": "Ir(hfac)(CO)2(g) + 1/4 Si* → Ir(s) + 1/4 SiH3OC(CF3)(CHC(CF3)(O))(g) + 3/4 CC(CF3)O* + 3/4 CF3CO* + 2 CO(g)", "steps": [{"step": "Ir(hfac)(CO)2(g) → Ir(hfac)(CO)2*", "rev-vdW-DF2": [-3.51, 0.0, 3.6, 3.5, 3.5], "r²SCAN+rVV10": [-4.24, 0.0, 3.6, 3.5, 3.5], "optB88-vdW": [-3.48, 0.0, 3.6, 3.5, 3.5], "RPBE": [-0.96, 0.0, 3.6, 3.5, 3.5]}, {"step": "Ir(hfac)(CO)2* → Ir(hfac)(CO)* + CO*, with no saddle by assumption", "note": "Many starts of Ir(hfac)(CO)2* fell apart as they relaxed on the learned potential PET-MAD, so the simulation lets it split and rejoin with no saddle, beside any path that has one. DFT didn't test that.", "reaction_energy_eV": {"r²SCAN+rVV10": -0.99, "optB88-vdW": -0.78, "RPBE": -0.8}}, {"step": "Ir(hfac)(CO)* → Ir(hfac)* + CO*", "rev-vdW-DF2": [0.02, 0.42, 8.1, 8.9, 9.5], "r²SCAN+rVV10": [-0.07, 0.46, 7.7, 8.6, 9.2], "optB88-vdW": [0.02, 0.38, 8.6, 9.3, 9.8], "RPBE": [0.12, 8.1, 8.9, 9.4], "bonds_at_the_saddle": "Ir–C 2.54 Å", "log10_prefactor": 12.6}, {"step": "Ir(hfac)* → Ir* + hfac*", "times": "1/4", "note": "Its lowest proposed path had no saddle. Any further barrier is the height of a pose on that path over the lowest one.", "rev-vdW-DF2": [0.79, 5.4, 6.9, 8.0], "r²SCAN+rVV10": [-0.05, 0.86, 4.6, 6.3, 7.5], "optB88-vdW": [-0.18, 0.75, 5.9, 7.3, 8.4], "RPBE": [-0.31, 0.66, 6.8, 8.1, 9.0], "log10_prefactor": 13.9}, {"step": "Ir(hfac)* → Ir(CF3C(O)CC(CF3)O)* + H*", "times": "3/4", "rev-vdW-DF2": [-0.32, 0.82, 6.3, 7.6, 8.6], "r²SCAN+rVV10": [-0.35, 0.86, 5.9, 7.3, 8.3], "optB88-vdW": [-0.29, 0.88, 5.6, 7.0, 8.1], "RPBE": [0.74, 7.1, 8.3, 9.1], "bonds_at_the_saddle": "C–H 1.48 Å", "log10_prefactor": 14.8}, {"step": "Ir(CF3C(O)CC(CF3)O)* → Ir* + CF3C(O)CC(CF3)O*", "times": "3/4", "rev-vdW-DF2": [0.0, 3.1, 5.0, 6.3], "r²SCAN+rVV10": [-0.06, 1.08, 2.0, 4.0, 5.4], "optB88-vdW": [0.03, 0.89, 4.0, 5.7, 6.9], "RPBE": [0.08, 0.82, 4.8, 6.3, 7.4], "bonds_at_the_saddle": "Ir–O 2.90 Å", "log10_prefactor": 13.5}, {"step": "CF3C(O)CC(CF3)O* → CC(CF3)O* + CF3CO*", "times": "3/4", "rev-vdW-DF2": [-0.22, 0.98, 3.0, 4.7, 6.0], "r²SCAN+rVV10": [-0.14, 1.1, 1.7, 3.7, 5.1], "optB88-vdW": [-0.19, 0.95, 3.3, 5.0, 6.2], "RPBE": [-0.41, 0.9, 3.8, 5.4, 6.5], "bonds_at_the_saddle": "C–C 2.11 Å", "log10_prefactor": 13.3}, {"step": "CO* → CO(g)", "times": "2", "rev-vdW-DF2": [2.24, 2.24, -7.5, -3.5, -0.7], "r²SCAN+rVV10": [2.48, 2.48, -10.0, -5.6, -2.5], "optB88-vdW": [2.2, 2.2, -7.1, -3.2, -0.4], "RPBE": [1.87, 1.87, -3.6, -0.3, 2.0], "log10_prefactor": 16.2}, {"step": "Si* + H* → SiH*", "times": "1/4", "rev-vdW-DF2": [0.14, 0.94, 3.2, 4.9, 6.2], "r²SCAN+rVV10": [1.01, 2.4, 4.3, 5.6], "optB88-vdW": [0.09, 0.91, 3.4, 5.1, 6.4], "RPBE": [0.04, 0.89, 3.7, 5.4, 6.6], "bonds_at_the_saddle": "Si–H 1.56 Å", "log10_prefactor": 13.2}, {"step": "hfac* + SiH* + 2 H* → SiH3OC(CF3)(CHC(CF3)(O))(g)", "times": "1/4", "note": "No minimum was found for SiH3OC(CF3)(CHC(CF3)(O))*, whose pieces stand for it.", "rev-vdW-DF2": [5.96, 5.96, -44.0, -32.8, -24.9], "r²SCAN+rVV10": [7.1, 7.1, -56.2, -42.8, -33.4], "optB88-vdW": [5.65, 5.65, -40.6, -30.0, -22.5], "RPBE": [3.66, 3.66, -19.4, -12.5, -7.6], "log10_prefactor": 19.7}, {"step": "Ir* → Ir(s)", "reaction_energy_eV": {"rev-vdW-DF2": -0.85, "r²SCAN+rVV10": -0.91, "optB88-vdW": -0.74, "RPBE": -0.7}}]}, {"dose": "Si2H6", "sum": "3/4 CC(CF3)O* + 3/4 CF3CO* + 1/2 Si2H6(g) → 3/4 SiH3OC(CF3)(CHC(CF3)(O))(g) + 1/4 Si*", "steps": [{"step": "Si2H6(g) → SiHSiH* + 4 H*", "times": "1/2", "note": "No minimum was found for Si2H6*, whose pieces stand for it.", "rev-vdW-DF2": [-6.19, 0.0, 5.0, 5.0, 4.9], "r²SCAN+rVV10": [-7.09, 0.0, 5.0, 5.0, 4.9], "optB88-vdW": [-5.83, 0.0, 5.0, 5.0, 4.9], "RPBE": [-4.88, 0.0, 5.0, 5.0, 4.9]}, {"step": "SiHSiH* → 2 SiH*", "times": "1/2", "rev-vdW-DF2": [-2.45, 0.0, 13.0, 13.1, 13.1], "r²SCAN+rVV10": [-2.8, 0.0, 13.0, 13.1, 13.1], "optB88-vdW": [-2.31, 0.0, 13.0, 13.1, 13.1], "RPBE": [-2.41, 0.0, 13.0, 13.1, 13.1], "bonds_at_the_saddle": "Si–Si 4.12 Å", "log10_prefactor": 13.1}, {"step": "SiH* → Si* + H*", "times": "1/4", "rev-vdW-DF2": [-0.14, 0.8, 5.0, 6.4, 7.5], "r²SCAN+rVV10": [0.86, 4.3, 5.9, 7.0], "optB88-vdW": [-0.09, 0.82, 4.8, 6.2, 7.3], "RPBE": [-0.04, 0.85, 4.4, 6.0, 7.1], "bonds_at_the_saddle": "Si–H 1.56 Å", "log10_prefactor": 13.5}, {"step": "CC(CF3)O* + H* → CHC(CF3)O*", "times": "3/4", "rev-vdW-DF2": [-0.24, 0.71, 5.3, 6.6, 7.6], "r²SCAN+rVV10": [-0.26, 0.78, 4.6, 6.1, 7.1], "optB88-vdW": [-0.31, 0.71, 5.3, 6.7, 7.6], "RPBE": [-0.17, 0.72, 5.2, 6.6, 7.5], "bonds_at_the_saddle": "C–H 1.46 Å", "log10_prefactor": 12.9}, {"step": "CHC(CF3)O* + CF3CO* → hfac*", "times": "3/4", "rev-vdW-DF2": [0.63, 1.21, -0.3, 1.9, 3.5], "r²SCAN+rVV10": [0.76, 1.35, -1.9, 0.7, 2.5], "optB88-vdW": [0.58, 1.17, 0.1, 2.3, 3.9], "RPBE": [0.61, 1.11, 0.8, 2.9, 4.3], "bonds_at_the_saddle": "C–C 2.03 Å", "log10_prefactor": 12.6}, {"step": "hfac* + SiH* + 2 H* → SiH3OC(CF3)(CHC(CF3)(O))(g)", "times": "3/4", "values": "as above"}]}]}, "competing_reactions": {"fastest_steps_of_each_reactant_and_ligand": {"Ir(hfac)(CO)2*": [{"step": "Ir(hfac)(CO)2* → Ir(hfac)(CO)* + CO*, with no saddle by assumption", "values": "as above"}, {"step": "Ir(hfac)(CO)2* → Ir(hfac)(CO)* + CO*", "rev-vdW-DF2": [11.3, 11.5, 11.7], "r²SCAN+rVV10": [-0.99, 0.11, 11.6, 11.8, 12.0], "optB88-vdW": [-0.78, 0.13, 11.4, 11.7, 11.8], "RPBE": [-0.8, 0.12, 11.5, 11.7, 11.9], "bonds_at_the_saddle": "Ir–C 2.52 Å", "log10_prefactor": 12.8}, {"step": "Ir(hfac)(CO)2* → Ir(CF3C(O)CC(CF3)O)(CO)2* + H*", "rev-vdW-DF2": [0.6, 7.8, 8.7, 9.3], "r²SCAN+rVV10": [-0.55, 0.55, 8.3, 9.1, 9.7], "optB88-vdW": [-0.33, 0.74, 6.4, 7.5, 8.3], "RPBE": [-0.29, 5.4, 6.7, 7.6], "bonds_at_the_saddle": "C–H 1.50 Å", "log10_prefactor": 14.0}, {"step": "Ir(hfac)(CO)2* → Ir(hfac)(CO)2(g)", "rev-vdW-DF2": [3.51, 3.51, -18.6, -12.1, -7.6], "r²SCAN+rVV10": [4.24, 4.24, -26.4, -18.6, -13.1], "optB88-vdW": [3.48, 3.48, -18.3, -11.9, -7.4], "RPBE": [0.96, 0.96, 8.5, 10.3, 11.5], "log10_prefactor": 18.8}], "CO*": [{"step": "CO* → CO(g)", "values": "as above"}, {"step": "CO* → C* + O*", "rev-vdW-DF2": [0.7, 2.12, -10.3, -6.5, -3.8], "r²SCAN+rVV10": [0.64, 2.19, -11.0, -7.1, -4.3], "optB88-vdW": [0.81, 2.15, -10.7, -6.8, -4.0], "RPBE": [1.04, 2.48, -14.2, -9.7, -6.5], "bonds_at_the_saddle": "C–O 2.00 Å", "log10_prefactor": 12.1}], "hfac*": [{"step": "hfac* → CHC(CF3)O* + CF3CO*", "rev-vdW-DF2": [-0.63, 0.58, 7.2, 8.2, 9.0], "r²SCAN+rVV10": [-0.76, 0.59, 7.1, 8.1, 8.9], "optB88-vdW": [-0.58, 0.59, 7.1, 8.2, 8.9], "RPBE": [-0.61, 0.5, 8.1, 9.0, 9.6], "bonds_at_the_saddle": "C–C 2.03 Å", "log10_prefactor": 13.3}, {"step": "hfac* → CF3C(O)CC(CF3)O* + H*", "rev-vdW-DF2": [-0.17, 0.81, 5.9, 7.2, 8.1], "r²SCAN+rVV10": [-0.36, 0.73, 6.8, 7.9, 8.7], "optB88-vdW": [-0.08, 0.91, 4.9, 6.4, 7.4], "RPBE": [-0.03, 0.89, 5.2, 6.6, 7.6], "bonds_at_the_saddle": "C–H 1.36 Å", "log10_prefactor": 14.4}]}, "the_precursor_alone": {"about": "One dose and purge of the precursor on the clean face at 400 °C, in rev-vdW-DF2's simulation.", "gases_given_off_less_taken_up_per_nm2": {"CO2(g)": 4.1, "Ir(hfac)(CO)2(g)": -2.1, "HF(g)": 2.1, "CO(g)": 0.13}, "left_on_each_nm2": {"CF*": 10}, "one_of_its_routes": "Ir(hfac)(CO)2(g) → Ir(s) + 2 CO2(g) + HF(g) + 5 CF*", "steps": [{"step": "Ir(hfac)(CO)2(g) → Ir(hfac)(CO)2*", "values": "as above"}, {"step": "Ir(hfac)(CO)2* → Ir(hfac)(CO)* + CO*, with no saddle by assumption", "values": "as above"}, {"step": "Ir(hfac)(CO)* → Ir(hfac)* + CO*", "values": "as above"}, {"step": "Ir(hfac)* → Ir(CF3C(O)CC(CF3)O)* + H*", "values": "as above"}, {"step": "Ir(CF3C(O)CC(CF3)O)* → Ir* + CF3C(O)CC(CF3)O*", "values": "as above"}, {"step": "CF3C(O)CC(CF3)O* → CC(CF3)O* + CF3CO*", "values": "as above"}, {"step": "CC(CF3)O* → CF3CO* + C*", "rev-vdW-DF2": [-0.89, 0.87, 4.0, 5.6, 6.7], "r²SCAN+rVV10": [-1.04, 0.9, 3.7, 5.4, 6.5], "optB88-vdW": [-0.82, 0.88, 3.9, 5.5, 6.7], "RPBE": [-0.73, 4.5, 6.0, 7.0], "bonds_at_the_saddle": "C–C 2.01 Å", "log10_prefactor": 13.2}, {"step": "CF3CO* → CCF3* + O*", "times": "2", "rev-vdW-DF2": [-0.25, 0.63, 6.6, 7.8, 8.6], "r²SCAN+rVV10": [-0.3, 0.69, 6.1, 7.3, 8.2], "optB88-vdW": [-0.22, 0.6, 7.0, 8.1, 8.8], "RPBE": [-0.25, 0.62, 6.8, 7.9, 8.7], "bonds_at_the_saddle": "O–C 2.03 Å", "log10_prefactor": 13.3}, {"step": "CCF3* → CCF2* + F*", "times": "2", "rev-vdW-DF2": [0.27, 1.05, 2.1, 4.1, 5.4], "r²SCAN+rVV10": [0.21, 1.12, 1.4, 3.4, 4.9], "optB88-vdW": [0.26, 1.02, 2.5, 4.3, 5.6], "RPBE": [1.16, 1.0, 3.1, 4.6], "bonds_at_the_saddle": "C–F 2.10 Å", "log10_prefactor": 13.3}, {"step": "CCF2* → CCF* + F*", "times": "2", "rev-vdW-DF2": [-0.26, 0.69, 5.6, 6.8, 7.7], "r²SCAN+rVV10": [-0.36, 0.71, 5.3, 6.6, 7.5], "optB88-vdW": [-0.33, 0.61, 6.5, 7.5, 8.3], "RPBE": [0.79, 4.5, 6.0, 7.0], "bonds_at_the_saddle": "C–F 1.83 Å", "log10_prefactor": 12.9}, {"step": "CCF* → CF* + C*", "times": "2", "rev-vdW-DF2": [-0.8, 0.99, 2.9, 4.7, 6.0], "r²SCAN+rVV10": [-0.94, 0.96, 3.2, 4.9, 6.2], "optB88-vdW": [-0.71, 1.05, 2.3, 4.2, 5.5], "RPBE": [-0.77, 0.99, 2.9, 4.7, 6.0], "bonds_at_the_saddle": "C–C 1.92 Å", "log10_prefactor": 13.4}, {"step": "CO* + O* → CO2*", "times": "2", "rev-vdW-DF2": [0.86, 0.95, 2.3, 4.0, 5.2], "r²SCAN+rVV10": [0.84, 1.04, 1.4, 3.3, 4.6], "optB88-vdW": [0.95, 1.0, 1.4, 3.2, 4.5], "RPBE": [1.14, 1.14, -0.6, 1.6, 3.1], "bonds_at_the_saddle": "C–O 1.71 Å", "log10_prefactor": 12.4}, {"step": "CO2* → CO2(g)", "times": "2", "rev-vdW-DF2": [0.3, 0.3, 13.0, 13.1, 13.1], "r²SCAN+rVV10": [0.59, 0.59, 10.5, 11.6, 12.3], "optB88-vdW": [0.24, 0.24, 13.0, 13.1, 13.1], "RPBE": [-0.64, 0.0, 13.0, 13.1, 13.1], "log10_prefactor": 15.7}, {"step": "C* + F* → CF*", "times": "3", "rev-vdW-DF2": [0.0, 1.31, -0.9, 1.5, 3.2], "r²SCAN+rVV10": [1.54, -3.4, -0.5, 1.5], "optB88-vdW": [0.03, 1.32, -1.0, 1.5, 3.2], "RPBE": [-0.1, 1.24, -0.1, 2.2, 3.8], "bonds_at_the_saddle": "C–F 1.84 Å", "log10_prefactor": 13.0}, {"step": "F* + H* → HF*", "rev-vdW-DF2": [0.46, 0.9, 4.2, 5.8, 7.0], "r²SCAN+rVV10": [0.71, 1.11, 1.9, 3.9, 5.4], "optB88-vdW": [0.47, 0.92, 4.0, 5.6, 6.8], "RPBE": [0.82, 5.1, 6.5, 7.6], "bonds_at_the_saddle": "F–H 1.29 Å", "log10_prefactor": 13.7}, {"step": "HF* → HF(g)", "rev-vdW-DF2": [0.18, 0.18, 11.1, 11.3, 11.4], "r²SCAN+rVV10": [0.25, 0.25, 10.4, 10.7, 10.9], "optB88-vdW": [0.2, 0.2, 10.9, 11.1, 11.3], "RPBE": [0.04, 0.04, 12.6, 12.5, 12.5], "log10_prefactor": 12.9}, {"step": "Ir* → Ir(s)", "values": "as above"}]}, "by_thermodynamics": {"about": "Each reactant's most favourable overall reaction by itself or with the film, whatever its rate, among the calculated solids and this network's gases, by rev-vdW-DF2's free energy at 300 °C.", "Ir(hfac)(CO)2": {"reaction": "Ir(hfac)(CO)2(g) → 5/6 IrF6(s) + 1/6 Ir(s) + 5 C(s) + 2 CO2(g) + HF(g)", "electronic energy, and free energy at 200, 300 and 400 °C with each gas at 1 bar, in eV": {"rev-vdW-DF2": [-0.59, -1.8, -2.03, -2.26], "r²SCAN+rVV10": [-0.62, -1.82, -2.05, -2.28], "optB88-vdW": [-0.9, -2.1, -2.33, -2.56], "RPBE": [0.02, -1.19, -1.42, -1.65]}, "agreement": "The functionals agree on the sign at 300 °C, where they differ by up to 0.91 eV, or 46% of its mean size."}, "Si2H6": {"reaction": "6 Ir(s) + Si2H6(g) → 2 Ir3Si(s) + 3 H2(g)", "electronic energy, and free energy at 200, 300 and 400 °C with each gas at 1 bar, in eV": {"rev-vdW-DF2": [-3.38, -4.38, -4.56, -4.74], "r²SCAN+rVV10": [-3.64, -4.63, -4.82, -5.0], "optB88-vdW": [-3.03, -4.03, -4.21, -4.39], "RPBE": [-3.05, -4.04, -4.22, -4.41]}, "agreement": "The functionals agree on the sign at 300 °C, where they differ by up to 0.61 eV, or 14% of its mean size."}}, "decomposition_in_the_gas": {"method": "Single points in Gaussian bases in our DFT code, on PBE0-D3(BJ) structures, for the single steps that a search with the learned potential OrbMol-v2 found likeliest. Saddles have transition-state theory's rates, and bonds that break without one a ceiling, from rejoining at every collision. The rates are for 10 Pa of the vapour in 100 Pa of N2, and are forward ones alone, so less is lost where the products rejoin. Surfaces, chains and routes of several steps aren't counted, and can be far faster. Against 5 measured rates of silanes' and aluminium alkyls' eliminations at high pressure, the rates were off by a mean factor of 18.1 in ωB97M-V, 19.8 in PBE0-D3(BJ) and 86.0 in r²SCAN-D4. As free-energy barriers, in ωB97M-V, 8 differences between them of over 0.2 eV (0.68 on average) were 29% off, and 100% had the right sign. So ωB97M-V missed our pass mark (tenfold, with differences under 50% off and 85% right in sign). No transition metal's rate was checked, nor the slowing at low pressure. These rates aren't in the simulation.", "Ir(hfac)(CO)2": {"fastest_at_400_°C": "Ir(hfac)(CO)2 → Ir(hfac)(CO) + CO", "log10 of a ceiling on the calculated channels' forward rate per second at 200, 300 and 400 °C": {"ωB97M-V": [-11.9, -6.6, -2.9], "PBE0-D3(BJ)": [-14.6, -9.0, -4.9], "r²SCAN-D4": [-12.3, -7.7, -4.5], "ωB97M(2)": [-13.8, -8.2, -4.3], "CCSD(T)": [-13.0, -7.5, -3.6]}}, "Si2H6": {"fastest_at_400_°C": "Si2H6 → SiH4 + SiH2", "doubts": ["Some of these results are doubtful; see the notes after them."], "log10 of the calculated channels' forward rate per second at 200, 300 and 400 °C": {"ωB97M-V": [-7.6, -3.8, -1.2], "PBE0-D3(BJ)": [-9.8, -5.4, -2.5], "r²SCAN-D4": [-9.9, -5.5, -2.6], "ωB97M(2)": [-8.0, -4.1, -1.5], "CCSD(T)": [-8.0, -4.1, -1.5]}, "notes_on_the_results": {"doubts": ["This molecule is one of the check's. At 327 °C and high pressure, ωB97M-V's rate for single molecules is 25 times too fast."]}}}}, "simulated_growth": {"about": "Simulated every 25 °C. Growth is the metal's atoms a nm² in the last cycle, and counts from 0.15. It's unlimited, as in chemical vapour deposition, if it's over 30 or if a dose of the precursor by itself still deposits over a quarter as much after 200 to 1,900 s of it, on the shared steps, which lack any traps or routes that this cycle's add. That deposit may then still be changing, by tenfold or more. What one reactant deposits otherwise is named at about that share, and etching is a net loss of the metal. Such rates assume an endless supply of gas. Self-limited growth needn't be saturated, since the cycle may clear the residues that stop a reactant by itself. A window is where growth is self-limited, the metal's share of the deposit is within 9 at.% of the film's, the precursor doesn't go on depositing with its residues, and no foreign solid is named. One is named only if it's favoured at the end of every dose (in unlimited growth, of the precursor's), among the elements and the incomplete set of compounds, nearly all binary, that were calculated. The face also has to hold over one atom a nm² of each of its foreign elements, even if only in whole ligands, so a solid may be favoured within a window too. Of several, the one that gains most for each of its atoms is named, though another may be more stable. All four functionals put every checked deposition from a halide, a carbonyl or RuO4 too far uphill, by about half of its enthalpy's mean size, so a lack of growth, or etching, may be false even where they agree.", "doubt": "The precursor's carbon has no sink in the model's main runs, so any that stays shuts the face, and limits the growth by assumption. A lack of deposition by the precursor alone, or a window's upper end, is therefore no sign that it's stable. In the other limit, if its carbon can also become graphite with no barrier, which may be too easy, the precursor alone still stops up to 650 °C in rev-vdW-DF2. Other residues, or fragments that don't reach bare C, can still shut the face, so that is no sign of stability either.", "rev-vdW-DF2": {"outcomes": {"50 to 100 °C": "no growth of Ir, with solid SiO2 favoured", "125 to 350 °C": "no growth of Ir, with solid SiC favoured", "375 to 450 °C": "no growth of Ir, with solid Ir3Si5 favoured", "475 °C": "no growth of Ir, with solid Ir3Si4 favoured", "500 °C": "no growth of Ir, with solid Ir3Si5 favoured", "525 °C": "no growth of Ir, with solid Ir3Si4 favoured", "550 °C": "no growth of Ir, with solid Ir3Si5 favoured", "575 °C": "no growth of Ir, with solid Ir3Si4 favoured", "600 to 650 °C": "no growth of Ir, with solid Ir3Si5 favoured"}, "°C": [100, 150, 200, 250, 300, 350, 400], "Ir in a cycle": [0, 0, 0, 0, 0, 0, 0], "Ir from the precursor alone, with no sink for its carbon": [0, 0, 0, 0, 0, 0, 0], "Ir from the precursor alone, if its residues can form solids, and its carbon graphite, with no barrier": [0, 0.01, 0, 0, 0, 0, 0], "C left in broken ligands by its first dose": [9.4, 9.5, 10, 11, 10, 10, 10], "at_400_°C_where_the_cycles_give_no_growth": {"left_on_each_nm2": {"Si*": 17, "CF*": 10, "C*": 0.093, "CCF*": 0.086}, "most_limiting_step": "The face is still slowly filling with C, of which the doses remove less than they bring."}}, "r²SCAN+rVV10": {"outcomes": {"50 to 125 °C": "no growth of Ir, with solid SiO2 favoured", "150 °C": "no growth of Ir, with solid Ir3Si5 favoured", "175 to 275 °C": "no growth of Ir, with solid SiC favoured", "300 °C": "no growth of Ir, with solid Ir3Si5 favoured", "325 to 400 °C": "no growth of Ir, with solid SiC favoured", "425 to 650 °C": "no growth of Ir, with solid Ir3Si5 favoured"}, "°C": [100, 150, 200, 250, 300, 350, 400], "Ir in a cycle": [0, 0, 0, 0, 0, 0, 0], "Ir from the precursor alone, with no sink for its carbon": [0, 0.0055, 0, 0, 0, 0, 0], "Ir from the precursor alone, if its residues can form solids, and its carbon graphite, with no barrier": [0, 0, 0, 0, 0, 0, 0], "C left in broken ligands by its first dose": [8.6, 8.9, 9.7, 9.9, 10, 10, 10], "at_400_°C_where_the_cycles_give_no_growth": {"left_on_each_nm2": {"Si*": 17, "CF*": 10, "CCF*": 0.2}}}, "optB88-vdW": {"outcomes": {"50 to 100 °C": "no growth of Ir, with solid SiO2 favoured", "125 °C": "no growth of Ir, with solid Ir3Si4 favoured", "150 to 500 °C": "no growth of Ir, with solid SiC favoured", "525 °C": "no growth of Ir, with solid Ir3Si4 favoured", "550 °C": "no growth of Ir, with solid Ir3Si5 favoured", "575 °C": "no growth of Ir, with solid Ir3Si4 favoured", "600 °C": "no growth of Ir, with solid Ir3Si5 favoured", "625 °C": "no growth of Ir, with solid Ir3Si4 favoured", "650 °C": "no growth of Ir, with solid Ir3Si5 favoured"}, "°C": [100, 150, 200, 250, 300, 350, 400], "Ir in a cycle": [0, 0, 0, 0, 0, 0, 0], "Ir from the precursor alone, with no sink for its carbon": [0, 0, 0, 0, 0, 0, 0], "Ir from the precursor alone, if its residues can form solids, and its carbon graphite, with no barrier": [0, 0, 0, 0, 0, 0, 0], "C left in broken ligands by its first dose": [9.5, 9.4, 11, 11, 11, 11, 11], "at_400_°C_where_the_cycles_give_no_growth": {"left_on_each_nm2": {"Si*": 17, "CF*": 9.9, "CCF3*": 0.19, "CCF*": 0.071}}}, "RPBE": {"outcomes": {"50 to 100 °C": "no growth of Ir, with solid SiO2 favoured", "125 to 650 °C": "no growth of Ir, with solid Ir3Si4 favoured"}, "°C": [100, 150, 200, 250, 300, 350, 400], "Ir in a cycle": [0, 0, 0, 0, 0, 0, 0], "Ir from the precursor alone, with no sink for its carbon": [0, 0, 0, 0, 0, 0, 0], "Ir from the precursor alone, if its residues can form solids, and its carbon graphite, with no barrier": [0, 0, 0, 0, 0, 0, 0], "C left in broken ligands by its first dose": [6.1, 8.7, 9.3, 10, 9.7, 8.9, 8.4], "at_400_°C_where_the_cycles_give_no_growth": {"left_on_each_nm2": {"Si*": 17, "CF*": 10, "F*": 0.059}, "most_limiting_step": "The face is still slowly filling with C and F, of which the doses remove less than they bring."}}, "rev-vdW-DF2, if every adsorbate crowds every other": {"50 to 400 °C": "no growth of Ir, with solid C favoured", "425 to 650 °C": "no growth of Ir, with solid IrSi favoured"}}, "one_simulated_cycle": {"about": "Cycle 100 of rev-vdW-DF2's simulation at 400 °C, on each nm². Only the largest amounts are given.", "doses": [{"dose": "Ir(hfac)(CO)2", "gases_given_off_less_taken_up": {}, "left_after_its_purge": {"Si*": 17, "CF*": 10, "C*": 0.093, "CCF*": 0.086}}, {"dose": "Si2H6", "gases_given_off_less_taken_up": {}, "left_after_its_purge": {"Si*": 17, "CF*": 10, "C*": 0.093, "CCF*": 0.086}}]}, "simulated_window_up_to_400_°C": {"rev-vdW-DF2": "none", "r²SCAN+rVV10": "none", "optB88-vdW": "none", "RPBE": "none", "agreement": "No functional has one.", "rev-vdW-DF2, if every adsorbate crowds every other": "none", "rev-vdW-DF2, if the steps whose tops weren't found have no barrier": "none"}}